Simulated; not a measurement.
{"formula": "ZnAlPS", "space_group": "R3m", "property": "second-order optical susceptibility", "method": {"name": "r²SCAN perturbation theory to third order, for the electrons at low frequency with the ions held", "program": "The DFT code, with our own scripts for the figures over directions", "known_error": "In our tests on 17 crystals with gaps over 1.5 eV in r²SCAN, a main entry was typically 15% from the one measured with infrared light and at worst 3 times it, in NaNO₂, and small entries were far rougher."}, "notes": ["The response has local fields but no excitons, and keeps r²SCAN's own gap, which is about 2.6 eV on its k-mesh, though a mesh can miss the band edges.", "d is half of χ⁽²⁾, in Voigt's notation with x along a and z along c. Symmetry, and Kleinman's at low frequency, gives the entries that aren't listed, and all change sign in the inverted crystal.", "A powder's d is Kurtz and Perry's root mean square over orientations, which ignores phase matching. The largest d is a size, without its sign.", "Miller's ratio is the powder's d over the cube of the mean linear susceptibility.", "The remaining notes are on the crystal's structure and ground state.", "The gap in r²SCAN is typically 20 to 30% too narrow, by our tests."], "caution": "Some of these results are doubtful; see the notes after them.", "structure": {"cell": {"a": 3.847, "c": 18.768}, "sites": [["Zn", "3a", 0, 0, 0], ["Al", "3a", 0, 0, 0.4977], ["P", "3a", 0, 0, 0.1243], ["S", "3a", 0, 0, 0.6207]], "relaxed_in": "r²SCAN", "starting_structure": "a calculated one, made by putting other elements into a structure from the Materials Project or the Crystallography Open Database and relaxing it with the learned potential PET-OMat"}, "values": {"powder_d_pm_per_V": 11.7, "largest_d_with_pump_and_harmonic_polarised_alike_pm_per_V": 16.6, "light_polarised_for_that_d": "at θ = 69° from z and φ = −30° from x", "d_pm_per_V": {"d33": 13.9, "d22": -10.7, "d31": -9.09}, "refractive_indices_for_light_polarised": {"across c": 2.515, "along c": 2.521}, "miller_ratio_pm_per_V": 0.077}, "ground_state": {"method": "r²SCAN", "program": "dft", "energy_above_hull_meV_per_atom": 0, "magnetic_order": "none"}, "notes_on_the_results": {"notes": ["The k-points, the basis and the real-space grids leave an error of up to about 10% of the largest entry of χ⁽²⁾. That is the program's own bound, whose part from the k-points was 2 to 25 times the true error in our tests."]}, "run_times": {"this_property": ["r²SCAN DFPT Raman tensors and χ⁽²⁾ with their ground state (4 atoms, 6×6×6 k-mesh, 10×10×10 k-mesh for the field's response in a reduced basis): 2.9 min on 16 vCPUs (Intel Xeon)."]}}